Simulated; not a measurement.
{"material": "amorphous Sb₁₉As₉Te₆₅Se₇", "nominal_atomic_percent": {"As": 9.0, "Sb": 19.0, "Se": 7.0, "Te": 65.0}, "how_its_cells_were_made": "A learned potential (a NEP) cooled 6 melts of about 100 atoms (starting temperature 1200 K) at 0.7 to 2.1 K/ps, under 0.3 GPa, and another, PET-MAD, annealed them. VASP, in r²SCAN+rVV10 without spin, then relaxed each glass's atoms and volume at 0 K. The melts were cooled under a load, which was chosen to bring six trial glasses near their measured densities. So fast a quench leaves more disorder than a real glass has, and the composition may really crystallise or unmix.", "cell": "Number 1 of 6. One cell's values scatter about the glass's.", "atoms_in_the_cell": {"As": 9, "Sb": 19, "Se": 7, "Te": 65}, "structure": {"method": "A learned potential's quench, last relaxed in r²SCAN+rVV10 by our DFT code.", "cubic_cell_side_angstrom": 15.162, "positions_angstrom": {"As": [[1.65, 3.14, 7.22], [6.43, 5.99, 5.02], [0.9, 8.63, 2.14], [7.83, 13.62, 13.63], [10.11, 13.32, 12.67], [2.13, 5.85, 11.0], [7.85, 0.9, 13.09], [4.44, 7.11, 1.7], [13.04, 11.97, 12.24]], "Sb": [[10.83, 9.29, 13.41], [7.69, 14.32, 4.87], [5.91, 7.29, 12.09], [1.43, 2.25, 14.07], [10.82, 7.9, 6.02], [4.29, 0.5, 6.03], [8.47, 1.29, 1.58], [8.33, 5.48, 8.8], [0.76, 2.23, 3.43], [4.47, 15.1, 1.53], [2.44, 9.78, 12.3], [7.92, 10.36, 8.34], [12.25, 10.34, 9.21], [7.78, 9.68, 3.94], [4.16, 8.57, 8.57], [12.94, 14.4, 8.17], [5.56, 3.27, 10.77], [1.15, 13.22, 0.41], [9.01, 4.24, 12.66]], "Se": [[9.65, 8.42, 8.32], [6.55, 1.68, 15.03], [5.92, 13.63, 6.62], [5.17, 6.4, 9.7], [8.26, 3.17, 10.06], [6.56, 9.64, 6.27], [6.21, 1.02, 3.78]], "Te": [[7.88, 14.11, 9.12], [5.04, 10.49, 11.52], [0.41, 4.9, 14.45], [10.92, 4.73, 7.78], [3.23, 11.74, 6.66], [5.56, 2.62, 7.47], [9.97, 15.04, 10.69], [14.09, 11.66, 2.79], [9.44, 11.08, 11.49], [7.61, 3.69, 5.88], [14.25, 4.36, 2.39], [3.55, 11.38, 3.46], [5.63, 4.94, 2.76], [12.76, 13.94, 2.12], [9.57, 5.54, 0.16], [14.94, 8.65, 14.93], [14.02, 8.14, 3.76], [12.57, 7.17, 0.07], [12.17, 11.41, 14.68], [12.13, 3.32, 14.71], [13.54, 9.43, 11.61], [3.01, 7.04, 6.36], [5.75, 0.54, 11.52], [0.9, 5.69, 7.55], [5.94, 4.64, 13.29], [2.03, 6.3, 2.48], [8.71, 6.94, 4.01], [10.77, 0.92, 15.04], [14.43, 12.13, 8.95], [14.8, 5.42, 11.86], [4.88, 8.63, 3.79], [3.39, 12.83, 9.3], [0.25, 13.11, 12.52], [9.04, 6.74, 11.34], [12.46, 5.08, 4.34], [11.62, 8.74, 2.23], [1.61, 8.68, 9.74], [13.54, 8.24, 7.68], [2.95, 2.72, 1.3], [11.01, 1.12, 4.39], [7.51, 7.49, 0.16], [5.9, 12.37, 2.26], [3.09, 7.1, 13.18], [11.82, 3.54, 11.96], [2.59, 3.17, 11.55], [5.52, 10.98, 14.58], [1.16, 9.99, 6.01], [9.37, 0.8, 6.61], [14.52, 0.37, 0.61], [13.88, 0.33, 12.27], [3.01, 10.31, 0.22], [10.33, 3.61, 3.4], [3.2, 14.44, 14.09], [14.18, 11.79, 5.61], [12.58, 6.22, 9.39], [9.48, 12.48, 7.36], [9.04, 9.75, 0.58], [2.9, 3.39, 4.91], [2.96, 0.34, 8.67], [14.71, 14.76, 5.94], [14.47, 2.5, 6.21], [2.28, 14.03, 3.1], [14.44, 1.08, 9.69], [10.57, 10.46, 4.9], [8.62, 13.63, 0.99]]}}, "density": {"method": "The volume that VASP's r²SCAN+rVV10 gave after the learned potential's quench.", "known_error": "It was about 4% under the measured density in 32 chalcogenide glasses and films.", "g_per_cm3": 5.64}, "thermal_conductivity": {"method": "Calculated by the harmonic theory of Allen and Feldman, in r²SCAN+rVV10 without spin, by our plane-wave PAW DFT code. That relaxed the cell's atoms again at its volume, to 0.003 eV/Å, and found its force constants by perturbation theory, at 300 eV and Γ. They were interpolated to 4×4×4 wavevectors, with the long-ranged forces of the Born charges. A mode's diffusivity sums its couplings to the others by the heat flux, and we gave that sum's delta function a Gaussian's standard deviation of 0.27 meV, which is four spacings of the lower half of the modes. The modes have Bose–Einstein statistics, and the structure is frozen at every temperature. Anharmonicity, the long free paths of sound waves, any electrons' heat and a film's interfaces are left out.", "known_error": "It usually reads low, and it failed its check on changes. For about 35 chalcogenide glasses and films at room temperature, it gave a median of about 0.75 of the measured value, and 0.6 to 1.15 for eight in ten. Most bulk selenides read about 0.7, as did Ge₂Sb₂Te₅, the best-measured film, while one laboratory's films and two Te-rich glasses mostly read high. It followed the changes among bulk Ge–Ga–Se glasses, but among like tellurides it did worse than assuming none. Other temperatures are unchecked, and many such glasses soften or crystallise below 600 K.", "cautions": ["Some of these results are doubtful; see the notes after them."], "at_300_k_w_per_m_k": 0.144, "along_x_y_and_z_at_300_k_w_per_m_k": [0.143, 0.148, 0.141], "by_temperature_w_per_m_k": {"100 K": 0.136, "150 K": 0.141, "200 K": 0.142, "250 K": 0.143, "300 K": 0.144, "400 K": 0.144, "500 K": 0.144, "600 K": 0.144}, "notes_on_the_results": {"cautions": ["In this cell, some interpolated modes away from Γ are imaginary, and are left out.", "It had an imaginary mode of 2.1 cm⁻¹ at Γ, and was pushed along that and relaxed again."]}}, "dielectric_response": {"method": "Perturbation theory in r²SCAN+rVV10 by our DFT code, on one shifted k-point, with the ions' part from the harmonic modes at Γ. One soft mode can dominate that part in a cell.", "known_error": "These weren't checked against measurements, and defect levels in a quenched cell's gap can inflate them. In 99 chalcogenide cells the electronic constant was a median 6% above that of a method in VASP, and the static one 9%. In this cell, the program warned that the k-points may be too few for this response.", "electronic_dielectric_constant": 17.9, "static_dielectric_constant": 41.0, "mean_born_charges_e": {"As": 1.21, "Sb": 3.46, "Se": -2.58, "Te": -0.9}}, "notes_on_the_results": {"remarks": ["1 of the 6 melts showed Bragg peaks at first, and ended amorphous only when cooled again, faster."]}, "run_times": ["r²SCAN+rVV10 relaxation, perturbation theory with a field and Allen–Feldman sums in our DFT code (100 atoms): 7,662 s on 16 vCPUs (AMD EPYC)."]}